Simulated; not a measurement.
{"film": "Rh", "face": "Rh(211)", "precursor": "[RhCl(CO)2]2", "co_reactants": ["O2"], "about": "A calculated cycle of thermal atomic layer deposition (ALD), in growth on one face of the film itself, so it says nothing of nucleation on another material. Its values are calculated, and use a measurement only where they say so. The precursor and the process may never have been tried, and volatility wasn't calculated. * marks an adsorbed species, (g) a gas and (s) a solid. Formulas show which atoms are joined, and no multiple bonds.", "caveat": "In rev-vdW-DF2's tests of this slab with Cl, CO and an adatom, a finer k-mesh than the energies' moved an energy of adsorption by up to 0.02 eV (1.3%), a wider cell (where the site was the same) by 0.006 eV (0.4%), and more held layers by 0.03 eV (1.7%), where the percentages are of those energies' mean size. The clean slab has no moment in rev-vdW-DF2, but r²SCAN+rVV10 has a magnetic state that is 2 meV an atom lower, which isn't used.", "series": ["Thermal ALD on Rh(211) with O2, in which the metal's precursor changes", "Thermal ALD on Rh(211) from [RhCl(CO)2]2, in which the co-reactant changes", "Thermal ALD from [RhCl(CO)2]2 and O2, in which the film or its face changes"], "conditions": "Single RhCl(CO)2 units are in equilibrium with larger molecules, which are taken to land as such units with no barrier.", "method": {"slab": "The slab was cut from the crystal at rev-vdW-DF2's lattice (a = 3.811 Å), and is 8.4 Å thick, with its lowest 50% of atoms held. It has (111) terraces three atoms wide, between (100) steps.", "dft": "Plane-wave PAW DFT in our DFT code. Each adsorbed fragment and each step was calculated alone on a slab about 11 to 14 Å wide. Learned potentials proposed poses and paths, and rev-vdW-DF2 gave the structures and the adsorbates' harmonic vibrations. r²SCAN+rVV10, optB88-vdW and RPBE are single points on those. optB88-vdW is close kin to rev-vdW-DF2, so their agreement shows little. RPBE has no dispersion, and can leave a molecule unbound on those structures, which acts as a false barrier to its landing, so its kinetics means little for bulky precursors.", "network": "The steps were listed by rule: the loss of each ligand, the scissions of small fragments, chosen transfers of H and of ligands, and the ways to volatile products. A step outside that list may be faster. A metal complex or silane that any of our cycles doses is taken only in the pose in which it lands, even where a step makes it on the face. Some have a form that is lower by 0.2 to about 2 eV, so such a step can be far too slow. No step here joins C* to C2*, which can matter. ", "rates": "Harmonic transition-state theory, on the adsorbates' own modes less a saddle's lowest, with those under 50 cm⁻¹ raised to that, and ideal gases with their full entropy. There's no tunnelling, and equivalent paths count once. Diffusion and a molecule's landing in its adsorbed state are assumed to have no barrier. An atom joins or leaves a solid, with no barrier, as a bare adatom. On a flat face a lone one usually lies well above the solid, so the last ligand may leave more easily at a real step or island. A metal atom can also do so with one of the face's O, as at a kink, and in a further run with one halogen. Either can give etching, which may or may not be real. Where DFT's layers of a compound film's own elements, or of Al or Zn, gather into islands, atoms also pass straight between those and the solids, which can speed etching as well as growth, though a step's values are a lone adatom's. Other atoms first have to leave theirs.", "simulation": "Our own mean-field rate equations, with 15 sites a nm² and nothing fitted to measurements, ran from the clean face for up to 100 cycles. Residues can go on building up for thousands, so even a growth that isn't marked as still changing may later fall, or stop. By-products never return, one with a metal, Si or B but no C or H leaves no faster than its vapour pressure in that functional allows (where it isn't also a reactant, and the calculated solids and 100 Pa of O2 can make it up; RPBE's is often many powers of ten above the others', and can give false etching), and the face keeps its structure. In a cycle, residues stay on top and block the face, and a solid that their chemical potentials favour is only noted. The precursor was also run by itself, on the steps that all its cycles on this face share, and once more with its metal's carbides, nitrides, oxides and phosphides free to grow and one atomic layer of the film within reach. Any carbon of its own can also become graphite, with no barrier, in a third such run, and in no other. In those three its own O, and its N except on a nitride, are crowded as its other fragments are. No other solid has a surface of its own, so the model can miss the growth of an oxide that ends a real window. The cycles ended sooner only where they repeated exactly, or were very slow to integrate. Any others are marked as still changing if their deposit varied by over 5% plus 0.005 atoms a nm² in the last 30, unless they swing. A swing's mean can depend on the time steps. Bare foreign adatoms that are under 1e-20 a site name no solid, unless the face also holds islands of them, or bare carbon chains. A gas whose solids weren't calculated is assumed to have another halide's vapour pressure: RhCl3 takes RhI3's. In rev-vdW-DF2 at 300 °C, 37 pairs of one metal's like chlorides, bromides and iodides, of which at least one was under 100 Pa, differed by a mean 0.8 powers of ten (6% of the free energy of vaporisation), and Mo's and Rh's fluorides by up to 4.", "crowding": "A fragment's binding weakens as in DFT's layers of it, or of one with the same two or more atoms other than H, and steeply beyond the densest, which a small cell can make too sharp for a large ligand. Any other, and NH3, is raised by the layer's spreading pressure times its van der Waals footprint, and if it's volatile by at most its binding. Any attraction in DFT's layers is left out, unless single atoms gather into islands. A gas with a calculated vapour pressure counts as volatile above 1e-4 Pa, a sharp switch that can itself start or stop the growth. Only this cycle's own layers lend their curves, so another cycle on this face may crowd the same fragment differently. A molecule that may lie on top of the layer takes almost no room, so one that evaporates slowly can pile up past a layer. A metal complex's saddle is raised as its reactants are, and any other by the mean of its two sides. There are no hydrogen bonds between unlike species, so NH3 and H2O are hindered too much. In 5678 of our rev-vdW-DF2 calculations of a fragment or a saddle in a layer of another, made after this rule was chosen, the mean rise was 0.52 eV, and 0.80 eV by this rule, whose mean error was 0.50 eV (77% of the rises' mean size). 40% of those layers were of O, CO, Cl or F, and 75% on pure metals. A full layer can jam, since a step's products need their whole size in it, which can give a false lack of growth. Growth can be very sensitive to those sizes: making one residue 7% smaller cut one cycle's a hundredfold, and giving fragments that differ only in H their own sizes, in place of one, moved some onsets by over 200 K, in several functionals alike. The model also assumes that H crowds only H, that bare metal atoms crowd only each other, that a co-reactant's own O, N, halogen, Si, B, Al or Zn species crowd only each other (but for O beside a halide or oxide precursor), and that all the rest crowd each other. In DFT's layers those groups do crowd each other. The assumption stands in for a real layer's defects and for reactions on top of it, so the groups' amounts can add up to more than a real face holds. One further run has a single group."}, "checks_against_measurements": ["This model missed our pass mark against published processes (70% of each outcome right, and temperatures within 50 K, better than guessing their median and 75% in order). So did an earlier version, whose cases guided its changes. It ran at its own doses, on flat faces, and is fitted to no case, but wasn't built blind to any. Growth counted, self-limited or not, at any temperature that the paper tried, unless one foreign solid stayed favoured. The figures are rev-vdW-DF2's. Its new cases are too few for a pass. Of 6 processes that grew the metal, it grew it in 3, but all of those are just old cases with one more dose. In 6 that grew an oxide or a nitride, it grew no metal, but nothing else either. For 7 precursors, its temperatures of decomposition were a mean 219 K from the published ones (42% of the absolute temperature; +162 K with its sign), or 120 K (23%; +40 K) if their carbon can become graphite, against 85 K for guessing their median. Many of the published ones are only upper bounds, and one is disputed. On the old cases, which are no test of the changes, it grew the metal in 19 of the 24 that did (RPBE in 4, and rev-vdW-DF2 in 2 if every adsorbate crowds every other), and wrongly in 3 of the 11 that didn't. It was off by 78 K (16%; +58 K) in 18 lowest reported temperatures of growth, against 47 K for guessing, and by 267 K (50%; +255 K) in 8 of decomposition, or 126 K (24%; +37 K) with graphite, against 86 K. Temperatures outside 50 to 650 °C count as those ends, and without graphite 9 of the 15 precursors didn't decompose below 650 °C. Most of the processes that grew the metal burn the ligands of Ru, Rh or Ir, and none confirms the model's growth from a chloride, or of a silicide or an aluminide.", "Against the tabulated enthalpies of 26 whole reactions of 12 precursors (halides, carbonyls and RuO₄), for each molecule of precursor, the mean absolute error was 1.57 eV (47% of the mean size) in rev-vdW-DF2, 1.59 (47%) in r²SCAN+rVV10, 1.94 (57%) in optB88-vdW and 1.76 (52%) in RPBE. Every one was too far uphill in every method, so the methods' spread doesn't show this error. VASP repeated three of them in all but RPBE, and was a further 0.05 to 0.36 eV uphill (2% to 13% of the error). In rev-vdW-DF2, 93 differences between them of over 0.3 eV (5.1 on average) were 15% off, and 95% had the right sign. So rev-vdW-DF2 missed our pass mark (0.5 eV and 15%). For 3 that burn two precursors' ligands, the mean absolute error was 5.53 eV (8.9% of the mean size) in rev-vdW-DF2, 4.46 (7.1%) in r²SCAN+rVV10, 5.67 (9.1%) in optB88-vdW and 4.88 (7.8%) in RPBE. So rev-vdW-DF2 missed our pass mark (the same).", "Against 15 barriers of small molecules on Ru, Rh, Ir and NiAl, derived from measurements (three are those of functionals that match molecular beams, one of them RPBE), the mean absolute error was 0.41 eV (46% of the mean size) in rev-vdW-DF2, 0.50 (55%) in r²SCAN+rVV10, 0.35 (39%) in optB88-vdW and 0.16 (18%) in RPBE. On average rev-vdW-DF2 put the 7 from the gas 0.56 eV (77%) too low, the 5 splittings on the surface 0.29 eV (31%) too low and the 3 recombinations 0.28 eV (22%) too high. In rev-vdW-DF2, 29 differences between them of over 0.2 eV (0.87 on average) were 58% off, and 86% had the right sign. So rev-vdW-DF2 missed our pass mark (0.2 eV and 25%, with differences under 50% off and 85% right in sign). RPBE met it. Trends between faces are barely tested. No measured case had a halogen, a precursor or a large ligand, or was on Mo or a silicide.", "Against 9 binding energies of H, O and small molecules on Ru, Rh and Ir, derived from measurements, the mean absolute error was 0.33 eV (29% of the mean size) in rev-vdW-DF2, 0.49 (43%) in r²SCAN+rVV10, 0.33 (29%) in optB88-vdW and 0.29 (25%) in RPBE. In rev-vdW-DF2, all of them were too strong. RPBE's error is mostly that of NH₃ and two alkanes, which it binds too weakly or not at all. So rev-vdW-DF2 missed our pass mark (0.2 eV and 25%, with differences under 50% off and 85% right in sign). Trends between faces are barely tested. No measured case had a halogen, a precursor or a large ligand, or was on Mo or a compound."], "this_network": {"fragments": 19, "steps": {"with a saddle": 17, "with no saddle on their lowest proposed path": 1, "dropped, since a fragment of theirs falls apart by itself": 1}, "layers": 5}, "how_steps_are_given": "Each functional's list is the reaction energy and the barrier (electronic, in eV), and log10 of the rate constant per second at 200, 300 and 400 °C. All are for the bare face, and count from reactants that lie apart, so crowding changes them. A rate is the constant times each reactant's coverage, and a landing's is for one site at its dose's pressure. The bonds and the prefactor are rev-vdW-DF2's, and the prefactor goes with the electronic barrier at 300 °C. The lists of fastest steps rank only scissions, chosen transfers and desorption, and not additions or most other reverse steps, which may be faster.", "cycle": {"simulation": "rev-vdW-DF2's at 300 °C", "outcome": "unlimited growth", "its last cycle's balance for each Rh atom, to two figures, without traces but with side reactions, which an endless supply of gas can make huge": "0.2 [RhCl(CO)2]2(g) + 0.6 RhCl(CO)2(g) + 0.48 O2(g) → Rh(s) + 0.95 CO2(g) + 0.5 Cl2(g) + 1.1 CO(g)", "doubt": "For its gases to leave at 300 °C, the model's crowding has to weaken their binding: Cl2's by at least 3.0 eV. On a real face they may stay, or react in another way.", "route": "One closed route along that cycle's net flows, for one unit of Rh. Others run beside it, so its net reaction needn't be the balance. On balance this route takes up no O2.", "net": {"reaction": "RhCl(CO)2(g) → Rh(s) + 1/2 Cl2(g) + 2 CO(g)", "electronic energy, and free energy at 200, 300 and 400 °C with each gas at 1 bar, in eV": {"rev-vdW-DF2": [1.33, 0.39, 0.22, 0.04], "r²SCAN+rVV10": [1.46, 0.52, 0.35, 0.18], "optB88-vdW": [1.31, 0.38, 0.2, 0.03], "RPBE": [1.7, 0.77, 0.59, 0.42]}, "agreement": "The functionals agree on the sign at 300 °C, where they differ by up to 0.39 eV, or 115% of its mean size.", "by_other_methods": {"about": "Enthalpy at 298 K, partly from measurement. The gases and the solid's free atoms are in each method, in Gaussians, with rev-vdW-DF2's vibrations. The atoms condense by their elements' measured enthalpies of sublimation (CRC Handbook, 2000), and a compound forms from its elements in rev-vdW-DF2. It has no spin–orbit coupling, whose lowering of a heavy atom would put deposition further downhill. No rate or simulation uses it. Against the tabulated enthalpies of 12 reductions of gaseous halides and oxides by H₂, the mean absolute error was 0.46 eV (20% of the mean size) in ωB97M-V, 0.55 (23%) in ωB97M(2) and 0.35 (15%) in CCSD(T). So ωB97M-V missed our pass mark (0.5 eV and 15%). On the 26 reactions by which the slabs' methods were checked, the mean absolute error was 0.72 eV (21% of the mean size) in ωB97M-V, 0.85 (25%) in ωB97M(2) and 0.32 (9.4%) in CCSD(T). On the 3 that burn ligands, the mean absolute error was 1.68 eV (2.7% of the mean size) in ωB97M-V, 1.68 (2.7%) in ωB97M(2) and 0.32 (2.1%) in CCSD(T) (on the 1 that gave a value). No scored case had Rh or Ir.", "enthalpy_at_25_°C_eV": {"CCSD(T)": 0.54, "ωB97M-V": 0.2, "ωB97M(2)": 0.73}}}, "doses": [{"dose": "[RhCl(CO)2]2", "sum": "RhCl(CO)2(g) → Rh(s) + 1/2 Cl2(g) + 2 CO(g)", "steps": [{"step": "RhCl(CO)2(g) → RhCl(CO)2*", "rev-vdW-DF2": [-4.38, 0.0, -1.6, 0.5, 2.0], "r²SCAN+rVV10": [-4.92, 0.0, -2.8, -0.5, 1.1], "optB88-vdW": [-4.29, 0.0, -1.8, 0.4, 1.8], "RPBE": [-2.63, 0.0, 1.5, 3.0, 3.6]}, {"step": "RhCl(CO)2* → RhCl(CO)* + CO*", "rev-vdW-DF2": [-0.51, 0.04, 12.2, 12.3, 12.3], "r²SCAN+rVV10": [-0.55, 0.05, 12.1, 12.2, 12.3], "optB88-vdW": [-0.5, 0.01, 12.5, 12.5, 12.6], "RPBE": [-0.61, 0.01, 12.5, 12.5, 12.5], "bonds_at_the_saddle": "Rh–C 2.33 Å", "log10_prefactor": 12.7}, {"step": "RhCl(CO)* → RhCl* + CO*", "rev-vdW-DF2": [-0.15, 0.28, 10.1, 10.6, 11.0], "r²SCAN+rVV10": [-0.14, 0.3, 9.9, 10.4, 10.8], "optB88-vdW": [-0.16, 0.22, 10.7, 11.1, 11.4], "RPBE": [-0.23, 0.23, 10.6, 11.1, 11.4], "bonds_at_the_saddle": "Rh–C 2.57 Å", "log10_prefactor": 13.1}, {"step": "RhCl* → Rh* + Cl*", "rev-vdW-DF2": [-0.03, 0.23, 10.4, 10.8, 11.1], "r²SCAN+rVV10": [0.0, 0.24, 10.3, 10.7, 11.0], "optB88-vdW": [-0.06, 0.19, 10.8, 11.1, 11.4], "RPBE": [-0.1, 0.2, 10.7, 11.1, 11.3], "bonds_at_the_saddle": "Rh–Cl 2.63 Å", "log10_prefactor": 12.8}, {"step": "CO* → CO(g)", "times": "2", "rev-vdW-DF2": [2.17, 2.17, -6.7, -2.8, -0.1], "r²SCAN+rVV10": [2.37, 2.37, -8.8, -4.5, -1.6], "optB88-vdW": [2.11, 2.11, -6.1, -2.3, 0.3], "RPBE": [1.76, 1.76, -2.3, 0.9, 3.0], "log10_prefactor": 16.3}, {"step": "2 Cl* → Cl2(g)", "times": "1/2", "note": "No minimum was found for Cl2*, whose pieces stand for it.", "rev-vdW-DF2": [4.93, 4.93, -36.4, -27.4, -21.1], "r²SCAN+rVV10": [5.48, 5.48, -42.3, -32.2, -25.2], "optB88-vdW": [4.94, 4.94, -36.5, -27.5, -21.2], "RPBE": [4.22, 4.22, -28.8, -21.1, -15.8], "log10_prefactor": 15.9}, {"step": "Rh* → Rh(s)", "reaction_energy_eV": {"rev-vdW-DF2": -0.4, "r²SCAN+rVV10": -0.39, "optB88-vdW": -0.38, "RPBE": -0.34}}]}]}, "competing_reactions": {"fastest_steps_of_each_reactant_and_ligand": {"RhCl(CO)2*": [{"step": "RhCl(CO)2* → Rh(CO)2* + Cl*", "note": "Its lowest proposed path had no saddle. Any further barrier is the height of a pose on that path over the lowest one.", "rev-vdW-DF2": [-0.54, 0.0, 13.0, 13.1, 13.1], "r²SCAN+rVV10": [-0.56, 0.0, 13.0, 13.1, 13.1], "optB88-vdW": [-0.53, 0.0, 13.0, 13.1, 13.1], "RPBE": [-0.71, 0.0, 13.0, 13.1, 13.1], "log10_prefactor": 13.1}, {"step": "RhCl(CO)2* → RhCl(CO)* + CO*", "values": "as above"}, {"step": "RhCl(CO)2* + O* → RhCl(CO)* + CO2*", "note": "Its top is the highest of several saddles.", "rev-vdW-DF2": [0.11, 1.18, 0.2, 2.4, 4.0], "r²SCAN+rVV10": [-0.09, 1.24, -0.4, 1.9, 3.6], "optB88-vdW": [0.21, 1.16, 0.5, 2.7, 4.2], "RPBE": [0.44, 1.25, -0.5, 1.8, 3.5], "bonds_at_the_saddle": "Rh–C 1.98 Å, C–O 1.74 Å", "log10_prefactor": 12.8}, {"step": "RhCl(CO)2* → RhCl(CO)2(g)", "rev-vdW-DF2": [4.38, 4.38, -28.6, -20.6, -15.0], "r²SCAN+rVV10": [4.92, 4.92, -34.4, -25.4, -19.1], "optB88-vdW": [4.29, 4.29, -27.6, -19.8, -14.3], "RPBE": [2.63, 2.63, -10.0, -5.2, -1.9], "log10_prefactor": 17.9}], "O2*": [{"step": "O2* → 2 O*", "rev-vdW-DF2": [-2.45, 0.23, 10.8, 11.2, 11.5], "r²SCAN+rVV10": [-2.6, 0.33, 9.7, 10.3, 10.7], "optB88-vdW": [-2.46, 0.2, 11.1, 11.4, 11.7], "RPBE": [-2.34, 0.22, 10.9, 11.3, 11.6], "bonds_at_the_saddle": "O–O 1.72 Å", "log10_prefactor": 13.2}, {"step": "O2* → O2(g)", "rev-vdW-DF2": [2.22, 2.22, -6.6, -2.6, 0.2], "r²SCAN+rVV10": [2.15, 2.15, -5.9, -2.0, 0.7], "optB88-vdW": [2.24, 2.24, -6.9, -2.8, 0.0], "RPBE": [1.64, 1.64, -0.4, 2.5, 4.5], "log10_prefactor": 16.9}], "CO*": [{"step": "CO* → C* + O*", "rev-vdW-DF2": [0.45, 1.7, -5.8, -2.8, -0.6], "r²SCAN+rVV10": [0.34, 1.67, -5.5, -2.5, -0.4], "optB88-vdW": [0.59, 1.78, -6.7, -3.5, -1.2], "RPBE": [0.75, 2.07, -9.8, -6.0, -3.4], "bonds_at_the_saddle": "C–O 2.04 Å", "log10_prefactor": 12.2}, {"step": "CO* → CO(g)", "values": "as above"}]}, "the_precursor_alone": {"about": "One dose and purge of the precursor on the clean face at 400 °C, in rev-vdW-DF2's simulation.", "gases_given_off_less_taken_up_per_nm2": {"CO(g)": 6400, "RhCl(CO)2(g)": -2700, "Cl2(g)": 1600, "[RhCl(CO)2]2(g)": -230, "Cl(g)": 0.023}, "left_on_each_nm2": {"Cl*": 2.2, "RhCl3*": 2.0}, "doubt": "For its gases to leave at 400 °C, the model's crowding has to weaken their binding: Cl2's by at least 2.7 eV. On a real face they may stay, or react in another way.", "one_of_its_routes": "RhCl(CO)2(g) → Rh(s) + 1/2 Cl2(g) + 2 CO(g)", "steps": [{"step": "RhCl(CO)2(g) → RhCl(CO)2*", "values": "as above"}, {"step": "RhCl(CO)2* → RhCl(CO)* + CO*", "values": "as above"}, {"step": "RhCl(CO)* → RhCl* + CO*", "values": "as above"}, {"step": "RhCl* → Rh* + Cl*", "values": "as above"}, {"step": "CO* → CO(g)", "times": "2", "values": "as above"}, {"step": "2 Cl* → Cl2(g)", "times": "1/2", "values": "as above"}, {"step": "Rh* → Rh(s)", "values": "as above"}]}, "by_thermodynamics": {"about": "Each reactant's most favourable overall reaction by itself or with the film, whatever its rate, among the calculated solids and this network's gases, by rev-vdW-DF2's free energy at 300 °C.", "[RhCl(CO)2]2": {"reaction": "[RhCl(CO)2]2(g) → 2 Rh(s) + 2 C(s) + 2 CO2(g) + Cl2(g)", "electronic energy, and free energy at 200, 300 and 400 °C with each gas at 1 bar, in eV": {"rev-vdW-DF2": [-0.03, -0.9, -1.07, -1.24], "r²SCAN+rVV10": [0.23, -0.64, -0.81, -0.98], "optB88-vdW": [0.19, -0.68, -0.85, -1.02], "RPBE": [0.94, 0.07, -0.1, -0.27]}, "agreement": "The functionals agree on the sign at 300 °C, where they differ by up to 0.97 eV, or 137% of its mean size."}, "O2": {"reaction": "Rh(s) + O2(g) → RhO2(s)", "electronic energy, and free energy at 200, 300 and 400 °C with each gas at 1 bar, in eV": {"rev-vdW-DF2": [-2.83, -1.84, -1.65, -1.45], "r²SCAN+rVV10": [-3.03, -2.04, -1.85, -1.66], "optB88-vdW": [-3.05, -2.07, -1.87, -1.68], "RPBE": [-1.83, -0.85, -0.65, -0.46]}, "agreement": "The functionals agree on the sign at 300 °C, where they differ by up to 1.22 eV, or 81% of its mean size."}}, "decomposition_in_the_gas": {"method": "Single points in Gaussian bases in our DFT code, on PBE0-D3(BJ) structures, for the single steps that a search with the learned potential OrbMol-v2 found likeliest. Saddles have transition-state theory's rates, and bonds that break without one a ceiling, from rejoining at every collision. Surfaces, chains and routes of several steps aren't counted, and can be far faster. Against 5 measured rates of silanes' and aluminium alkyls' eliminations at high pressure, the rates were off by a mean factor of 18.1 in ωB97M-V, 19.8 in PBE0-D3(BJ) and 86.0 in r²SCAN-D4. So ωB97M-V missed our pass mark (tenfold, with differences under 50% off and 85% right in sign). No transition metal's rate was checked, nor the slowing at low pressure. These rates aren't in the simulation.", "[RhCl(CO)2]2": {"fastest_at_400_°C": "Rh2Cl2(CO)4 → Rh2Cl2(CO)3 + CO", "doubts": ["Some of these results are doubtful; see the notes after them."], "log10 of a ceiling on the calculated channels' forward rate per second at 200, 300 and 400 °C": {"ωB97M-V": [-3.2, 0.6, 3.3], "PBE0-D3(BJ)": [-6.4, -2.0, 1.1], "r²SCAN-D4": [-8.6, -3.8, -0.5], "ωB97M(2)": [-6.1, -1.8, 1.2]}, "notes_on_the_results": {"doubts": ["The splitting of Rh2Cl2(CO)4 isn't counted as decomposition. The total lacks their reactions with each other, and the oligomers' own channels, but for a neutral ligand's loss."]}}, "O2": {"fastest_at_400_°C": "O2 → 2 O", "log10 of a ceiling on the calculated channels' forward rate per second at 200, 300 and 400 °C": {"ωB97M-V": [-48.3, -38.7, -32.0], "PBE0-D3(BJ)": [-49.1, -39.4, -32.5], "r²SCAN-D4": [-51.4, -41.2, -34.1], "ωB97M(2)": [-47.9, -38.4, -31.7], "CCSD(T)": [-45.8, -36.6, -30.2]}}}}, "simulated_growth": {"about": "Simulated every 25 °C. Growth is the metal's atoms a nm² in the last cycle, and counts from 0.15. It's unlimited, as in chemical vapour deposition, if it's over 30 or if a dose of the precursor by itself still deposits over a quarter as much after 200 to 1,900 s of it, on the shared steps, which lack any traps or routes that this cycle's add. That deposit may then still be changing, by tenfold or more. What one reactant deposits otherwise is named at about that share, and etching is a net loss of the metal. Such rates assume an endless supply of gas. Self-limited growth needn't be saturated, since the cycle may clear the residues that stop a reactant by itself. A window is where growth is self-limited, the metal's share of the deposit is within 9 at.% of the film's, the precursor doesn't go on depositing with its residues, and no foreign solid is named. One is named only if it's favoured at the end of every dose (in unlimited growth, of the precursor's), among the elements and the incomplete set of compounds, nearly all binary, that were calculated. The face also has to hold over one atom a nm² of each of its foreign elements, even if only in whole ligands, so a solid may be favoured within a window too. Of several, the one that gains most for each of its atoms is named, though another may be more stable. All four functionals put every checked deposition from a halide, a carbonyl or RuO4 too far uphill, by about half of its enthalpy's mean size, so a lack of growth, or etching, may be false even where they agree.", "doubt": "In the model all sites are alike, and each fragment and top has the best place that was found, so on this face every site can act as the step's edge, and the terraces have no paths of their own. The precursor's carbon has no sink in the model's main runs, so any that stays shuts the face, and limits the growth by assumption. A lack of deposition by the precursor alone, or a window's upper end, is therefore no sign that it's stable. In the other limit, if its carbon can also become graphite with no barrier, which may be too easy, the precursor alone first goes on depositing at 175 °C in rev-vdW-DF2. RhCl3 (which is assumed to be as volatile as RhI3) or RhO2 leaves as fast as its vapour pressure in the model allows at 475 to 575 °C in rev-vdW-DF2; 550 to 650 °C in r²SCAN+rVV10; 525 to 650 °C in optB88-vdW; 350 to 425 °C in RPBE. That rate is an upper bound, and the pressure can be several powers of ten off, so any etching, onset or end of growth there is unsure. In rev-vdW-DF2 at 325 to 650 °C the cycles leave over 1.5 units of adsorbed oxide on each nm². It's crowded by its footprint, a rough rule on which the growth can depend strongly. Near or below the simulated amounts of O*, DFT's layers rebuild the face or react, so their saturation is unsure, and a real face may go on reacting.", "rev-vdW-DF2": {"outcomes": {"50 to 125 °C": "no growth of Rh", "150 to 275 °C": "no growth of Rh, with solid RhO2 favoured", "300 to 650 °C": "unlimited growth"}, "°C": [150, 200, 250, 300, 350, 400], "Rh in a cycle": [0.093, 0, 0, 0, 20, 680, 3200], "Rh from the precursor alone, with no sink for its carbon": [0, 0.032, 0.72, 11, 670, 3200], "Rh from the precursor alone, if its residues can form solids, and its carbon graphite, with no barrier": [0, 0.032, 0.72, 11, 670, 3200], "earlier_cycles_that_did_grow_where_the_last_doesn't,_if_ten_or_more": {"50 °C": 11}, "C left in broken ligands by its first dose": [0, 0, 0, 0, 0, 0, 0], "at_275_°C_where_the_cycles_give_no_growth": {"left_on_each_nm2": {"O*": 21, "RhO2*": 0.22}, "most_limiting_step": "O2* → 2 O*, in the dose and purge of O2. Its barrier on the bare face is 0.23 eV. Made ten times faster both ways, it raises the growth a few cycles later from 0.0033 to 33, the most of 8 tried that pile up no residue. Over the last 20 of 200 more cycles the mean growth is 33 with that haste, and 0.0033 without."}}, "r²SCAN+rVV10": {"outcomes": {"50 to 125 °C": "no growth of Rh", "150 to 175 °C": "no growth of Rh, with solid Rh2O3 favoured", "200 to 250 °C": "no growth of Rh, with solid RhO2 favoured", "275 to 650 °C": "unlimited growth"}, "°C": [150, 200, 250, 300, 350, 400], "Rh in a cycle": [0, 0, 0.05, 0, 13, 64, 360], "Rh from the precursor alone, with no sink for its carbon": [0, 0, 0.034, 0.53, 7.0, 62, 360], "Rh from the precursor alone, if its residues can form solids, and its carbon graphite, with no barrier": [0, 0, 0.034, 0.53, 7.0, 62, 360], "still_changing_in_the_last_cycle": "200 °C", "earlier_cycles_that_did_grow_where_the_last_doesn't,_if_ten_or_more": {"225 °C": 50, "250 °C": 25}, "C left in broken ligands by its first dose": [0, 0, 0, 0, 0, 0, 0], "at_250_°C_where_the_cycles_give_no_growth": {"left_on_each_nm2": {"O*": 22}}}, "optB88-vdW": {"outcomes": {"50 to 100 °C": "no growth of Rh", "125 to 300 °C": "no growth of Rh, with solid RhO2 favoured", "325 to 650 °C": "unlimited growth"}, "°C": [150, 200, 250, 300, 350, 400], "Rh in a cycle": [0.019, 0, 0, 0, 0.1, 440, 2100], "Rh from the precursor alone, with no sink for its carbon": [0, 0.018, 0.44, 7.4, 70, 440, 2100], "Rh from the precursor alone, if its residues can form solids, and its carbon graphite, with no barrier": [0, 0.018, 0.44, 7.4, 70, 440, 2100], "C left in broken ligands by its first dose": [0, 0, 0, 0, 0, 0, 0], "at_300_°C_where_the_cycles_give_no_growth": {"left_on_each_nm2": {"O*": 19, "RhO2*": 0.65}, "most_limiting_step": "O2* → 2 O*, in the dose and purge of O2. Its barrier on the bare face is 0.20 eV. Made ten times faster both ways, it raises the growth a few cycles later from 0.1 to 76, the most of 9 tried that pile up no residue. Over the last 20 of 200 more cycles the mean growth is 76 with that haste, and 0.1 without."}}, "RPBE": {"outcomes": {"50 to 75 °C": "no growth of Rh", "100 °C": "no growth of Rh, with solid RhO2 favoured", "125 °C": "self-limited growth", "150 to 275 °C": "no growth of Rh, with solid RhO2 favoured", "300 °C": "unlimited growth, with solid RhO2 favoured", "325 to 650 °C": "unlimited growth"}, "°C": [150, 200, 250, 300, 350, 400], "Rh in a cycle": [0.021, 0, 0, 0, 0.17, 580, 9600], "Rh from the precursor alone, with no sink for its carbon": [0.0093, 0.34, 6.9, 110, 1100, 6500, 24000], "Rh from the precursor alone, if its residues can form solids, and its carbon graphite, with no barrier": [0.0093, 0.34, 6.9, 110, 1100, 6500, 24000], "earlier_cycles_that_did_grow_where_the_last_doesn't,_if_ten_or_more": {"75 °C": 52, "150 °C": 28}, "C left in broken ligands by its first dose": [0, 0, 0, 0, 0, 0, 0], "at_100_°C_where_the_cycles_give_no_growth": {"left_on_each_nm2": {"RhO2*": 4.3}}}, "rev-vdW-DF2, if every adsorbate crowds every other": {"50 to 125 °C": "no growth of Rh", "150 to 275 °C": "no growth of Rh, with solid RhO2 favoured", "300 to 650 °C": "unlimited growth"}, "rev-vdW-DF2, if a metal atom can join or leave the film with one halogen, as at a kink": {"50 to 125 °C": "self-limited growth", "150 to 275 °C": "no growth of Rh, with solid RhO2 favoured", "300 to 650 °C": "unlimited growth"}}, "one_simulated_cycle": {"about": "Cycle 3 of rev-vdW-DF2's simulation at 300 °C, on each nm². Only the largest amounts are given.", "doses": [{"dose": "[RhCl(CO)2]2", "gases_given_off_less_taken_up": {"CO(g)": 21, "CO2(g)": 19, "RhCl(CO)2(g)": -12, "Cl2(g)": 5.6, "[RhCl(CO)2]2(g)": -3.9, "O2(g)": 0.34}, "left_after_its_purge": {"RhCl3*": 2.5, "Cl*": 1.1}}, {"dose": "O2", "gases_given_off_less_taken_up": {"O2(g)": -9.7, "Cl2(g)": 4.2}, "left_after_its_purge": {"O*": 18, "RhO2*": 0.93}}]}, "simulated_window_up_to_400_°C": {"rev-vdW-DF2": "none", "r²SCAN+rVV10": "none", "optB88-vdW": "none", "RPBE": "125 °C", "agreement": "The functionals disagree on whether there is one.", "rev-vdW-DF2, if every adsorbate crowds every other": "none", "rev-vdW-DF2, if a metal atom can join or leave the film with one halogen, as at a kink": "50 to 125 °C", "what the precursor's own deposition leaves of each window if its carbon can also become graphite with no barrier": {"RPBE": "125 °C"}, "solids_within_a_cycle": "At 300 °C rev-vdW-DF2 favours solid RhO2 after O2, by 0.44 eV an atom. The model keeps such atoms on top, for another dose to remove, so a real film may be less pure, or that solid."}}